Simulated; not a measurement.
{"formula": "PdRh2Se4", "space_group": "C2/m", "property": "relaxed structure and formation energy", "method": {"name": "r²SCAN", "program": "dft", "known_error": "On compounds other than oxides and halides in our tests, it missed measured formation enthalpies by 0.06 eV per atom and volumes by 1.6% on average. Its competing phases and elements may have used any of our builds. Put on one zero, their energies agreed within 0.13 meV per atom in nine of ten, but about one magnetic run in fifty ended in another state."}, "notes": ["A learned potential took the relaxation's first steps, and DFT finished it. No distortion of lower symmetry was looked for, except any that an order of spins or orbitals brings, so the crystal may be unstable against one.", "The hull is built from a list of measured and predicted phases of these elements, in the same method. Most of those were relaxed by a learned potential and then loosely by DFT, which in a few left the potential's cell as it was.", "In our tests the cohesive energies of 22 transition metals missed by 0.4 eV per atom on average, and a compound carries its elements' errors in proportion.", "The states at the Fermi level are averaged over about 0.1 eV.", "A label such as Se1 counts that element's sites, in the structure's order.", "The formation energy is relative to fcc Pd (ferromagnetic in r²SCAN, unlike the real metal; the moments lower that metal by about 10 meV per Pd atom), fcc Rh and trigonal Se.", "Our list of phases has no other structure of this formula, so none was compared."], "values": {"formation_energy_eV_per_atom": -0.431, "energy_above_hull_meV_per_atom": 46, "cohesive_energy_eV_per_atom": 4.02, "band_gap_eV": 0.0, "states_at_fermi_level_per_eV_per_atom": 0.52, "unenhanced_sommerfeld_coefficient_mJ_per_K2_per_mol_of_atoms": 1.22, "density_g_per_cm3": 7.73, "volume_Å3_per_atom": 19.28, "magnetic_order": "none", "dimensions_of_bonding": 3, "is_polar": false, "nearest_neighbours_Å": {"Rh–Se": 2.45, "Pd–Se": 2.61}, "neighbours": {"Pd": "6 Se (2 at 2.61 and 4 at 2.63 Å) and 2 Rh at 3.00 Å [PdSe₆ octahedron]", "Rh": "6 Se at 2.45 to 2.59 Å and 1 Pd at 3.00 Å [RhSe₆ octahedron, angles 80 to 98°]", "Se1": "3 Rh (2 at 2.45 and 1 at 2.50 Å) and 1 Pd at 2.61 Å", "Se2": "3 Rh (1 at 2.53 and 2 at 2.59 Å) and 2 Pd at 2.63 Å"}, "shortest_distances_of_other_pairs_Å": {"Rh–Rh": 3.5, "Pd–Pd": 3.7}, "lowest_mixture_of_other_formulas": [{"formula": "Rh2Se3", "space_group": "Pbcn", "share_of_atoms": 0.714, "formation_energy_eV_per_atom": -0.512, "structure_is_from": "the Materials Project"}, {"formula": "PdSe", "space_group": "P4_2/m", "share_of_atoms": 0.286, "formation_energy_eV_per_atom": -0.389, "structure_is_from": "the Materials Project"}], "energy_above_that_mixture_meV_per_atom": 46}, "structure": {"cell": {"a": 12.912, "b": 3.702, "c": 6.385, "beta": 117.83}, "sites": [["Pd", "2a", 0, 0, 0], ["Rh", "4i", 0.2624, 0, 0.2801], ["Se", "4i", 0.1273, 0, 0.4598], ["Se", "4i", 0.3594, 0, 0.0158]], "relaxed_in": "r²SCAN", "before_relaxation": {"source": "a calculated one from the Alexandria database", "space_group": "C2/m", "cell": {"a": 12.849, "b": 3.764, "c": 6.41, "beta": 117.93}, "sites": [["Pd", "2a", 0, 0, 0], ["Rh", "4i", 0.2628, 0, 0.2824], ["Se", "4i", 0.1243, 0, 0.4609], ["Se", "4i", 0.3583, 0, 0.0142]]}}, "notes_on_the_results": {"notes": ["Through its 6 Se, Pd shares faces with 2 Rh, edges with 2 Pd, and corners with 12 Rh. Through its 6 Se, Rh shares a face with 1 Pd, edges with 6 Rh, and corners with 6 Pd.", "The relaxed crystal is itself among the listed phases, one built by analogy.", "No lower state came from starting with parallel or opposed spins."]}, "run_times": {"relaxation_and_ground_state": ["The learned potential PET-MAD, first guess at the structure, which DFT may not use (7 atoms): 9 s on 4 vCPUs (Intel Xeon).", "r²SCAN single point, 7 runs (7 atoms): from 8 s (240 k-points, light settings) to 15 s (240 k-points, spin-polarised, light settings) on 4 vCPUs, summing to 79 s.", "r²SCAN single point, 5 runs: from 9 s (7 atoms, 784 k-points) to 22 s (14 atoms, 144 k-points, spin-polarised, light settings) on 16 vCPUs (AMD EPYC), summing to 73 s.", "r²SCAN relaxation (7 atoms, 288 k-points, 7 steps): 10 s on 16 vCPUs (AMD EPYC).", "r²SCAN single point with band energies (7 atoms, 324 k-points, bands at 464 k-points): 9 s on 16 vCPUs (AMD EPYC).", "Together these used 30 vCPU-minutes."]}}